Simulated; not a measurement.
{"material": "amorphous SiO₂/largely crystalline HfO₂ with an oxide layer of 50% Al and 50% Zr", "family": "dipole layers between amorphous silica and largely crystalline hafnia", "design": {"dopant": "Al", "codopant": "Zr", "share": 50}, "added_cations_1e14_per_cm2": {"Al": 3.63, "Zr": 3.63}, "method": "Learned potentials made this structure. NEP89 quenched the two films, and PET-MAD relaxed them, and then, with every mass set to 25 u, melted the middle of the stack at 5000 K, held it at 3200 K for 4.5 ps, cooled it to 1400 K in 9 ps and then to 100 K, and relaxed it. r²SCAN at 500 eV (PAW, Γ point, dipole correction) then relaxed it for up to 12 steps, towards 0.12 eV/Å. Atoms tagged 0 stayed where the potentials put them, and those tagged 2 moved as one body. The undoped stacks' and crystalline oxides' values were calculated beforehand in the DFT code, with the same PAW files. A threshold shift is the vacuum step of a blank, which is the same stack with a layer of HfO₂, less this stack's.", "check_against_measurements": "This method missed its check: for six elements, differences between mean shifts were 0.32 V off, where 0.25 was allowed and predicting no change gives 0.44. That supports a large change's direction, and not its size. The other quantities are unchecked. Measured with Al alone, in other stacks: +40 mV for each 10¹⁴/cm² (Suarez-Segovia et al., IEEE Electron Device Letters), and +0.12 V for 0.56 nm of its oxide (Zheng et al., IEEE Transactions on Electron Devices, 2022). No measured shift was compared for Zr.", "limits": "There is no silicon channel, gate metal or fixed charge, and the layer was put at the interface by hand. The potentials have no explicit long-range electrostatics. PET-MAD's energies favour large dipoles more than r²SCAN's do, so it probably exaggerates differences between layers. The slab's free faces can set its gap. The melt's height is fixed by an assumed volume for each oxide, which the added thickness mostly repeats.", "note": "This is one small glass. Its step scatters from glass to glass by 0.6 to 1.2 V, depending on the layer, so only the mean of many is a prediction. A state's shares are as the DFT code divides it among the atoms, and another division would give other shares.", "zero_of_the_shifts": "The blank only adds HfO₂ to HfO₂, which should shift nothing, yet its vacuum step lies 0.26 ± 0.05 V from that of the stack with no layer, for an unknown cause. So the zero of these shifts is unsure by about that much, and those from the blank were mostly more negative than the measured ones.", "threshold_shift_of_all_cells_V": {"mean": 0.092, "standard_error": 0.076, "cells": 128, "mean_from_the_stack_with_no_layer": 0.357}, "r2SCAN": {"vacuum_step_hafnia_less_silica_eV": -1.616, "slab_gap_eV": 4.274, "highest_filled_state_shares": {"O": 0.94, "Si": 0.01, "Hf": 0.04, "Zr": 0.01, "Al": 0.0}, "lowest_empty_state_shares": {"O": 0.37, "Si": 0.02, "Hf": 0.08, "Zr": 0.52, "Al": 0.01}, "threshold_shift_V": -0.383, "largest_force_left_eV_per_angstrom": 0.122, "dopants": {"Al": {"effective_coordination_number": 3.98, "oxygen_bond_angstrom": 1.788, "share_of_its_oxygens_on_Si": 0.31, "share_of_its_oxygens_on_Hf": 0.54}, "Zr": {"effective_coordination_number": 4.95, "oxygen_bond_angstrom": 2.065, "share_of_its_oxygens_on_Si": 0.33, "share_of_its_oxygens_on_Hf": 0.67}}, "Si_O_Si_bridges": 42, "oxygens_on_one_Si": 12, "O_O_bonds": 0}, "HSE06_on_that_structure": {"vacuum_step_hafnia_less_silica_eV": -1.713, "slab_gap_eV": 5.367}, "structure_from_the_learned_potentials": {"cell_angstrom": [10.5, 10.5, 29.0], "elements": "O O O O Si O O Si O O O Si O O Si O O Si O O O O O O O O O O Si O Si O Si O O Si O Si O O O O Si O Si O O Si O O Si Si Si O O Si O O O O O Si Si O Si Si O Si Si Si O O O O O O O O O O O Hf Hf O Hf Hf O O O O O O O O O O O O O Hf O Hf O Hf O O O Hf O O O O Hf O O O O O Hf O Hf O Hf Hf Hf Hf Hf Hf Hf Hf O O O Hf Hf O O Hf O O O Hf O Hf O O Zr O Al O O O Zr O Zr Al O Zr O Al O O O O O Al", "tags": "1011110101001111001100110100100110001000100101010101011100000001010010011121111122212121112221212222221212111222111122121121111121221222222211121111111111111111111111", "positions_angstrom": [[1.159, 2.106, 9.867], [8.316, 8.392, 5.539], [5.428, 5.154, 12.363], [1.564, 0.423, 12.45], [2.178, 4.21, 12.822], [1.156, 0.569, 15.281], [6.318, 6.711, 5.361], [8.067, 1.092, 16.284], [1.421, 1.264, 5.615], [6.89, 0.798, 10.072], [6.534, 1.057, 6.04], [5.37, 5.598, 6.052], [5.367, 8.953, 10.072], [4.284, 5.129, 9.759], [8.284, 7.354, 10.955], [0.957, 4.128, 11.717], [9.181, 1.003, 5.681], [1.27, 0.757, 8.912], [9.393, 10.034, 13.76], [9.81, 2.092, 11.904], [0.269, 9.429, 5.816], [5.67, 9.144, 5.848], [6.73, 6.995, 11.229], [3.349, 7.476, 9.168], [2.613, 5.385, 7.656], [4.184, 7.252, 11.721], [7.86, 4.992, 8.217], [8.038, 2.604, 7.398], [4.696, 4.348, 11.14], [3.978, 0.631, 5.816], [2.709, 4.539, 6.272], [9.067, 6.21, 10.117], [3.969, 8.235, 10.463], [3.137, 3.019, 6.569], [5.168, 0.045, 8.113], [8.206, 8.943, 8.44], [0.926, 10.048, 9.898], [0.126, 0.5, 6.198], [1.202, 4.577, 5.679], [2.591, 0.856, 7.985], [3.868, 1.113, 14.081], [9.595, 8.329, 7.861], [6.825, 8.054, 6.122], [3.434, 3.69, 11.903], [2.78, 1.459, 6.484], [4.648, 0.945, 10.749], [8.992, 4.563, 5.877], [5.616, 6.754, 12.349], [10.44, 6.802, 5.887], [6.772, 1.56, 12.583], [10.389, 5.257, 6.36], [1.522, 9.724, 11.394], [3.793, 6.082, 8.496], [0.768, 8.472, 12.035], [9.537, 3.651, 9.939], [6.045, 1.736, 11.145], [3.939, 5.173, 5.384], [8.042, 10.459, 7.874], [7.034, 8.044, 7.751], [0.086, 0.824, 7.811], [4.993, 6.322, 7.453], [9.786, 8.22, 6.246], [7.77, 4.099, 6.867], [8.27, 8.728, 10.04], [9.235, 4.966, 9.086], [5.488, 0.005, 9.677], [6.305, 4.276, 6.209], [5.329, 0.082, 6.49], [0.198, 2.977, 10.851], [7.97, 1.132, 6.762], [10.423, 5.112, 7.994], [3.034, 9.382, 10.984], [8.806, 7.52, 12.454], [9.85, 3.546, 19.939], [5.792, 7.035, 23.585], [10.285, 8.032, 17.695], [7.572, 8.007, 16.841], [7.626, 2.003, 17.576], [4.663, 0.103, 20.052], [2.812, 8.958, 14.156], [8.554, 1.784, 21.823], [1.834, 8.781, 23.211], [4.421, 0.032, 22.112], [7.16, 10.371, 19.568], [9.668, 3.534, 22.112], [5.906, 5.285, 19.533], [5.833, 5.279, 21.629], [2.332, 6.884, 16.297], [10.479, 8.11, 14.955], [7.089, 7.326, 19.691], [8.234, 7.03, 23.637], [2.982, 0.032, 23.636], [3.305, 5.282, 21.824], [2.466, 8.996, 18.49], [0.541, 7.034, 23.583], [10.342, 2.512, 17.632], [5.792, 3.531, 23.587], [0.584, 8.78, 21.626], [2.982, 3.531, 23.639], [1.834, 5.281, 23.211], [8.233, 0.031, 23.636], [7.086, 8.781, 23.213], [2.515, 5.674, 13.504], [1.834, 1.78, 23.212], [4.438, 5.22, 18.076], [0.582, 5.282, 21.625], [10.47, 10.477, 19.774], [0.698, 8.576, 19.425], [4.591, 6.933, 19.961], [3.305, 1.783, 21.823], [8.556, 8.781, 21.822], [8.554, 5.283, 21.821], [0.443, 6.555, 16.26], [4.194, 10.268, 16.372], [2.339, 1.434, 18.507], [1.778, 4.458, 17.598], [8.233, 3.533, 23.639], [5.832, 1.774, 21.629], [3.651, 7.157, 18.095], [0.582, 1.773, 21.627], [4.735, 1.516, 15.672], [9.876, 5.461, 17.934], [7.085, 1.78, 23.213], [8.49, 7.043, 18.338], [6.278, 1.628, 19.549], [0.827, 5.139, 19.453], [3.724, 0.008, 18.315], [3.404, 3.408, 18.369], [4.419, 3.533, 22.116], [0.64, 1.872, 19.44], [2.982, 7.031, 23.637], [5.833, 8.78, 21.629], [7.367, 5.331, 18.031], [9.671, 0.033, 22.11], [7.085, 5.282, 23.214], [3.305, 8.782, 21.822], [0.542, 3.534, 23.581], [4.42, 7.034, 22.112], [5.792, 0.033, 23.585], [0.541, 0.032, 23.583], [5.209, 8.805, 18.238], [3.457, 7.21, 14.442], [0.161, 4.786, 15.468], [9.671, 7.032, 22.11], [6.632, 0.421, 15.741], [4.948, 1.791, 17.991], [8.634, 3.679, 18.249], [3.309, 2.824, 16.327], [2.37, 0.193, 13.974], [1.934, 6.752, 19.246], [1.799, 3.189, 14.03], [1.958, 3.515, 19.888], [5.951, 8.817, 16.244], [9.888, 7.041, 20.011], [8.643, 1.316, 13.19], [10.308, 9.93, 15.385], [4.715, 3.544, 19.992], [1.214, 3.147, 15.928], [7.227, 3.446, 19.693], [6.191, 8.895, 19.825], [4.644, 7.367, 16.217], [8.577, 2.061, 15.052], [5.519, 7.406, 13.84], [5.83, 3.263, 10.725], [9.143, 10.454, 16.559], [10.028, 8.409, 13.206]]}, "structure_after_r2SCAN": {"cell_angstrom": [10.5, 10.5, 29.0], "elements": "O O O O Si O O Si O O O Si O O Si O O Si O O O O O O O O O O Si O Si O Si O O Si O Si O O O O Si O Si O O Si O O Si Si Si O O Si O O O O O Si Si O Si Si O Si Si Si O O O O O O O O O O O Hf Hf O Hf Hf O O O O O O O O O O O O O Hf O Hf O Hf O O O Hf O O O O Hf O O O O O Hf O Hf O Hf Hf Hf Hf Hf Hf Hf Hf O O O Hf Hf O O Hf O O O Hf O Hf O O Zr O Al O O O Zr O Zr Al O Zr O Al O O O O O Al", "tags": "1011110101001111001100110100100110001000100101010101011100000001010010011121111122212121112221212222221212111222111122121121111121221222222211121111111111111111111111", "positions_angstrom": [[1.086, 2.025, 9.916], [8.316, 8.392, 5.539], [5.32, 5.182, 12.416], [1.252, 0.101, 12.334], [2.082, 3.99, 12.631], [1.254, 0.218, 15.07], [6.318, 6.711, 5.361], [8.248, 0.625, 15.948], [1.421, 1.264, 5.615], [6.837, 0.747, 10.279], [6.534, 1.057, 6.04], [5.37, 5.598, 6.052], [5.321, 8.989, 10.132], [4.356, 5.144, 9.736], [8.217, 7.275, 10.838], [0.788, 4.019, 11.642], [9.181, 1.003, 5.681], [1.27, 0.757, 8.912], [9.42, 9.716, 13.567], [9.598, 1.935, 11.789], [0.269, 9.429, 5.816], [5.67, 9.144, 5.848], [6.665, 6.792, 10.91], [3.343, 7.466, 9.176], [2.613, 5.385, 7.656], [4.199, 7.233, 11.728], [7.86, 4.992, 8.217], [8.038, 2.604, 7.398], [4.69, 4.349, 11.113], [3.978, 0.631, 5.816], [2.709, 4.539, 6.272], [9.152, 6.217, 10.083], [3.937, 8.228, 10.468], [3.137, 3.019, 6.569], [5.168, 0.045, 8.113], [8.206, 8.943, 8.44], [0.924, 9.922, 9.712], [0.126, 0.5, 6.198], [1.202, 4.577, 5.679], [2.591, 0.856, 7.985], [3.881, 0.673, 13.538], [9.595, 8.329, 7.861], [6.825, 8.054, 6.122], [3.37, 3.657, 11.685], [2.78, 1.459, 6.484], [4.528, 1.004, 10.655], [8.992, 4.563, 5.877], [5.71, 6.744, 12.191], [10.44, 6.802, 5.887], [6.477, 1.462, 12.795], [10.389, 5.257, 6.36], [1.352, 9.481, 11.206], [3.793, 6.082, 8.496], [0.571, 8.155, 11.631], [9.43, 3.594, 9.878], [5.893, 1.702, 11.276], [3.939, 5.173, 5.384], [8.042, 10.459, 7.874], [7.034, 8.044, 7.751], [0.086, 0.824, 7.811], [4.993, 6.322, 7.453], [9.786, 8.22, 6.246], [7.77, 4.099, 6.867], [8.229, 8.714, 10.041], [9.235, 4.966, 9.086], [5.445, 0.031, 9.688], [6.305, 4.276, 6.209], [5.329, 0.082, 6.49], [0.024, 2.863, 10.811], [7.97, 1.132, 6.762], [10.423, 5.112, 7.994], [2.94, 9.3, 11.013], [8.572, 7.356, 12.389], [10.1, 3.097, 19.422], [6.036, 6.565, 23.042], [10.485, 7.603, 17.176], [7.78, 7.5, 16.23], [7.779, 1.565, 17.185], [4.882, -0.386, 19.485], [2.713, 8.627, 13.865], [8.799, 1.314, 21.279], [2.079, 8.311, 22.668], [4.665, -0.438, 21.569], [7.364, 9.94, 19.023], [9.913, 3.064, 21.568], [6.124, 4.83, 18.988], [6.077, 4.808, 21.086], [2.446, 6.508, 15.895], [10.586, 7.716, 14.58], [7.284, 6.919, 19.127], [8.478, 6.56, 23.094], [3.227, -0.438, 23.092], [3.55, 4.812, 21.28], [2.687, 8.567, 17.953], [0.786, 6.564, 23.04], [10.51, 2.044, 17.17], [6.036, 3.061, 23.043], [0.829, 8.31, 21.083], [3.227, 3.061, 23.096], [2.078, 4.811, 22.668], [8.478, -0.439, 23.092], [7.331, 8.31, 22.669], [2.332, 5.439, 13.35], [2.079, 1.309, 22.668], [4.65, 4.764, 17.553], [0.827, 4.812, 21.082], [10.709, 10.015, 19.269], [0.929, 8.114, 18.885], [4.816, 6.475, 19.438], [3.55, 1.313, 21.279], [8.801, 8.311, 21.279], [8.798, 4.813, 21.278], [0.587, 6.047, 15.749], [4.492, 9.839, 15.751], [2.555, 0.967, 17.931], [1.99, 3.98, 17.066], [8.478, 3.063, 23.096], [6.077, 1.304, 21.086], [3.862, 6.732, 17.603], [0.826, 1.303, 21.084], [4.964, 1.11, 14.977], [10.092, 5.033, 17.441], [7.33, 1.31, 22.67], [8.677, 6.623, 17.799], [6.492, 1.2, 19.001], [1.068, 4.678, 18.936], [3.986, -0.446, 17.696], [3.655, 2.933, 17.809], [4.664, 3.063, 21.572], [0.889, 1.396, 18.915], [3.227, 6.561, 23.093], [6.078, 8.309, 21.086], [7.58, 4.892, 17.503], [9.915, -0.438, 21.567], [7.33, 4.811, 22.67], [3.55, 8.312, 21.279], [0.787, 3.064, 23.038], [4.665, 6.564, 21.569], [6.037, -0.437, 23.042], [0.786, -0.438, 23.04], [5.404, 8.345, 17.666], [3.468, 6.934, 14.097], [0.24, 4.252, 15.05], [9.915, 6.562, 21.567], [6.909, -0.028, 15.219], [5.168, 1.335, 17.422], [8.846, 3.255, 17.767], [3.55, 2.346, 15.765], [2.34, -0.134, 13.676], [2.151, 6.305, 18.761], [1.894, 2.749, 13.633], [2.213, 3.048, 19.343], [6.174, 8.328, 15.582], [10.1, 6.589, 19.479], [8.518, 0.929, 12.996], [10.451, 9.502, 15.146], [4.959, 3.051, 19.439], [1.352, 2.632, 15.535], [7.466, 3.04, 19.215], [6.363, 8.483, 19.26], [4.776, 6.892, 15.714], [8.811, 1.674, 14.785], [5.822, 7.567, 13.578], [5.859, 3.253, 10.86], [9.3, 10.005, 16.328], [9.985, 8.107, 12.954]]}, "run_times": ["melt and quench of 2 cells with the learned potential PET-MAD, 64 runs (166 atoms): 2,160 to 4,729 s each on 4 vCPUs (Intel Xeon).", "r²SCAN relaxation, 128 runs (166 atoms): 83 to 837 s each on 16 vCPUs (AMD EPYC, Intel Xeon).", "HSE06 single point, 4 runs (166 atoms): 379 to 714 s each on 16 vCPUs (AMD EPYC, Intel Xeon)."]}